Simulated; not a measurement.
{"series": "Wet etching of GeF₃–OSi(OH)₃, with 3 further water molecules", "what_changes": "the etchant", "about": "These values are gathered from the members' own records, and the series may have further members that aren't given here. A pair of members is compared in the methods that have both. The methods disagree on it if two put it in opposite orders, each by more than any stated margin, and it's otherwise too close to tell if one is within that margin. Signs are counted likewise. A percentage is null where the mean size is within the margin. Agreement between methods doesn't show that they're right.", "quantities": [{"quantity": "the free-energy barrier at 25 °C, in kJ/mol, as the largest rise from the separate reactants, their complex or an intermediate", "methods_and_checks": ["Each cluster is a free molecule, whose name gives the bond that breaks after a dash, or as atoms 1 and 2 of its SMILES, and one step's rate isn't a film's etch rate. The functionals' values are def2-TZVPD single points by PySCF 2.15.1, in SMD water unless another continuum is named, on B3LYP-D4's structures, which a learned potential proposed, and with B3LYP-D4's vibrations. Any CCSD(T) is Psi4 1.11's DLPNO, with MP2's correction to the basis limit and ωB97M-V's solvation. The separate reactants are the cluster alone, and the etchant with its waters, each at 1 mol/L but for water, which is pure. Every method's barrier is along the path whose top is the lowest found by ωB97M-V, though it may start from a minimum beside that path, and every method's highest free energy is on that same path, which needn't be the lowest by the other methods. These calculations missed their check against measurements. ωB97M-V's barriers are 13 kJ/mol (17%) off on average for molecules in water, and order 49 of 53 clearly different pairs rightly, but its differences are about as far off as the measured ones are large. Against films' etch rates it's 27 kJ/mol (30%) off for Si, Ge and their compounds, and 44 (54%) too low for metals' oxides. It orders only 24 of 35 clear pairs of films rightly, and wrongly makes nitride faster than silica in dilute HF, and Ge slower than Si in H₂O₂.", {"for": ["OH⁻", "H₃O⁺ (hydrolysis)"], "about": "Water's own path also runs in such a bath, so a barrier above water's doesn't mean that this etchant slows the step."}, {"for": ["HF with H₃O⁺", "HCl"], "about": "The etchant's parts start together, and the cost of bringing them together from a dilute bath is left out."}], "members": [{"member": "water", "note": "Associative.", "ωB97M-V": 50.7, "PBE0-D3(BJ)": 43.7, "r²SCAN-D4": 44.4, "LC-ωPBE-D3(BJ)": 48.8, "ωB97M-V in C-PCM": 55.7}, {"member": "OH⁻", "note": "Associative.", "ωB97M-V": 39.6, "PBE0-D3(BJ)": 40.6, "r²SCAN-D4": 30.7, "LC-ωPBE-D3(BJ)": 39.3, "ωB97M-V in C-PCM": 45.9}, {"member": "H₃O⁺ (hydrolysis)", "note": "Associative.", "ωB97M-V": 35.8, "PBE0-D3(BJ)": 32.5, "r²SCAN-D4": 30.6, "LC-ωPBE-D3(BJ)": 38.0, "ωB97M-V in C-PCM": 51.1}, {"member": "HF", "note": "Associative.", "ωB97M-V": 42.2, "PBE0-D3(BJ)": 38.7, "r²SCAN-D4": 44.1, "LC-ωPBE-D3(BJ)": 42.0, "ωB97M-V in C-PCM": 49.8}, {"member": "F⁻", "note": "Associative.", "ωB97M-V": 38.0, "PBE0-D3(BJ)": 35.1, "r²SCAN-D4": 37.9, "LC-ωPBE-D3(BJ)": 38.3, "ωB97M-V in C-PCM": 36.4}, {"member": "HF₂⁻", "note": "Associative.", "ωB97M-V": 36.9, "PBE0-D3(BJ)": 33.5, "r²SCAN-D4": 40.0, "LC-ωPBE-D3(BJ)": 36.5, "ωB97M-V in C-PCM": 34.2}, {"member": "HF with H₃O⁺", "note": "Associative. Its zero leaves out the coming together of HF and H₃O⁺ from a dilute bath, whose free energy is +21 kJ/mol by ωB97M-V at 1 mol/L, from three waters round each.", "ωB97M-V": 38.1, "PBE0-D3(BJ)": 33.7, "r²SCAN-D4": 38.2, "LC-ωPBE-D3(BJ)": 36.9, "ωB97M-V in C-PCM": 42.8}, {"member": "H₃PO₄", "note": "Associative.", "ωB97M-V": 54.5, "PBE0-D3(BJ)": 49.8, "r²SCAN-D4": 54.5, "LC-ωPBE-D3(BJ)": 55.0, "ωB97M-V in C-PCM": 65.7}, {"member": "HCl", "note": "Associative. Its zero leaves out the coming together of Cl⁻ and H₃O⁺ from a dilute bath, whose free energy is +22 kJ/mol by ωB97M-V at 1 mol/L, from three waters round each.", "ωB97M-V": 28.6, "PBE0-D3(BJ)": 26.7, "r²SCAN-D4": 28.1, "LC-ωPBE-D3(BJ)": 28.3, "ωB97M-V in C-PCM": 33.1}, {"member": "H₂O₂, keeping its O–O bond", "note": "Associative. Its record lists a doubt.", "PBE0-D3(BJ)": 42.8, "r²SCAN-D4": 40.9, "LC-ωPBE-D3(BJ)": 47.6, "ωB97M-V in C-PCM": 49.1}]}, {"quantity": "the path's highest free energy above the separate reactants at 25 °C, in kJ/mol", "methods_and_checks": ["Each cluster is a free molecule, whose name gives the bond that breaks after a dash, or as atoms 1 and 2 of its SMILES, and one step's rate isn't a film's etch rate. The functionals' values are def2-TZVPD single points by PySCF 2.15.1, in SMD water unless another continuum is named, on B3LYP-D4's structures, which a learned potential proposed, and with B3LYP-D4's vibrations. Any CCSD(T) is Psi4 1.11's DLPNO, with MP2's correction to the basis limit and ωB97M-V's solvation. The separate reactants are the cluster alone, and the etchant with its waters, each at 1 mol/L but for water, which is pure. Every method's barrier is along the path whose top is the lowest found by ωB97M-V, though it may start from a minimum beside that path, and every method's highest free energy is on that same path, which needn't be the lowest by the other methods. These calculations missed their check against measurements. ωB97M-V's barriers are 13 kJ/mol (17%) off on average for molecules in water, and order 49 of 53 clearly different pairs rightly, but its differences are about as far off as the measured ones are large. Against films' etch rates it's 27 kJ/mol (30%) off for Si, Ge and their compounds, and 44 (54%) too low for metals' oxides. It orders only 24 of 35 clear pairs of films rightly, and wrongly makes nitride faster than silica in dilute HF, and Ge slower than Si in H₂O₂.", {"for": ["OH⁻", "H₃O⁺ (hydrolysis)"], "about": "Water's own path also runs in such a bath, so a barrier above water's doesn't mean that this etchant slows the step."}, {"for": ["HF with H₃O⁺", "HCl"], "about": "The etchant's parts start together, and the cost of bringing them together from a dilute bath is left out."}], "members": [{"member": "water", "ωB97M-V": 9.5, "PBE0-D3(BJ)": 6.9, "r²SCAN-D4": 3.8, "LC-ωPBE-D3(BJ)": 11.6, "ωB97M-V in C-PCM": 13.8}, {"member": "OH⁻", "ωB97M-V": -20.4, "PBE0-D3(BJ)": -19.6, "r²SCAN-D4": -25.8, "LC-ωPBE-D3(BJ)": -13.0, "ωB97M-V in C-PCM": -27.7}, {"member": "H₃O⁺ (hydrolysis)", "ωB97M-V": 35.8, "PBE0-D3(BJ)": 32.5, "r²SCAN-D4": 28.0, "LC-ωPBE-D3(BJ)": 38.0, "ωB97M-V in C-PCM": 51.1}, {"member": "HF", "ωB97M-V": 20.4, "PBE0-D3(BJ)": 17.1, "r²SCAN-D4": 14.6, "LC-ωPBE-D3(BJ)": 20.9, "ωB97M-V in C-PCM": 27.5}, {"member": "F⁻", "ωB97M-V": 12.8, "PBE0-D3(BJ)": 7.2, "r²SCAN-D4": 1.1, "LC-ωPBE-D3(BJ)": 17.3, "ωB97M-V in C-PCM": 11.3}, {"member": "HF₂⁻", "ωB97M-V": 17.1, "PBE0-D3(BJ)": 10.8, "r²SCAN-D4": 3.4, "LC-ωPBE-D3(BJ)": 20.0, "ωB97M-V in C-PCM": 11.2}, {"member": "HF with H₃O⁺", "ωB97M-V": 28.7, "PBE0-D3(BJ)": 27.2, "r²SCAN-D4": 28.2, "LC-ωPBE-D3(BJ)": 32.2, "ωB97M-V in C-PCM": 31.0}, {"member": "H₃PO₄", "ωB97M-V": 13.9, "PBE0-D3(BJ)": 11.1, "r²SCAN-D4": 5.5, "LC-ωPBE-D3(BJ)": 16.4, "ωB97M-V in C-PCM": 20.6}, {"member": "HCl", "ωB97M-V": 19.1, "PBE0-D3(BJ)": 16.8, "r²SCAN-D4": 16.0, "LC-ωPBE-D3(BJ)": 20.9, "ωB97M-V in C-PCM": 32.6}, {"member": "H₂O₂, keeping its O–O bond", "ωB97M-V": 18.8, "PBE0-D3(BJ)": 14.6, "r²SCAN-D4": 11.4, "LC-ωPBE-D3(BJ)": 20.8, "ωB97M-V in C-PCM": 26.8}], "agreement": {"margin": 4.0, "all methods": {"on_each_member's_sign": {"agree": 7, "disagree": 0, "too_close_to_tell": 3}, "on_each_pair's_order": {"agree": 26, "disagree": 0, "too_close_to_tell": 19}}, "PBE0-D3(BJ) against ωB97M-V": {"on_each_member's_sign": {"agree": 10, "disagree": 0}, "on_each_pair's_order": {"agree": 33, "disagree": 0, "too_close_to_tell": 12}, "mean_difference": -3.11, "mean_absolute_difference_as_percent_of_the_mean_size": 16.6, "mean_absolute_difference_in_changes_between_members_as_percent_of_their_mean_size": 15.1}, "r²SCAN-D4 against ωB97M-V": {"on_each_member's_sign": {"agree": 7, "disagree": 0, "too_close_to_tell": 3}, "on_each_pair's_order": {"agree": 32, "disagree": 0, "too_close_to_tell": 13}, "mean_difference": -6.95, "mean_absolute_difference_as_percent_of_the_mean_size": 35.4, "mean_absolute_difference_in_changes_between_members_as_percent_of_their_mean_size": 29.0}, "LC-ωPBE-D3(BJ) against ωB97M-V": {"on_each_member's_sign": {"agree": 10, "disagree": 0}, "on_each_pair's_order": {"agree": 32, "disagree": 0, "too_close_to_tell": 13}, "mean_difference": 2.94, "mean_absolute_difference_as_percent_of_the_mean_size": 15.0, "mean_absolute_difference_in_changes_between_members_as_percent_of_their_mean_size": 13.1}, "ωB97M-V in C-PCM against ωB97M-V": {"on_each_member's_sign": {"agree": 10, "disagree": 0}, "on_each_pair's_order": {"agree": 32, "disagree": 0, "too_close_to_tell": 13}, "mean_difference": 4.25, "mean_absolute_difference_as_percent_of_the_mean_size": 36.6, "mean_absolute_difference_in_changes_between_members_as_percent_of_their_mean_size": 58.0}}}, {"quantity": "the free energy of the whole reaction with the neutral reagent, between separate molecules with no explicit water at 25 °C, in kJ/mol", "methods_and_checks": ["Each cluster is a free molecule, whose name gives the bond that breaks after a dash, or as atoms 1 and 2 of its SMILES, and one step's rate isn't a film's etch rate. The functionals' values are def2-TZVPD single points by PySCF 2.15.1, in SMD water unless another continuum is named, on B3LYP-D4's structures, which a learned potential proposed, and with B3LYP-D4's vibrations. Any CCSD(T) is Psi4 1.11's DLPNO, with MP2's correction to the basis limit and ωB97M-V's solvation. The separate reactants are the cluster alone, and the etchant with its waters, each at 1 mol/L but for water, which is pure.", "Against eight measured equilibria, ωB97M-V's net reactions are 28 kJ/mol (109%) too favourable for the four in which HF replaces a borate's OH, and 6 (47%) off on average for the rest.", {"for": ["HF"], "about": "Against the NBS tables (Wagman et al., J. Phys. Chem. Ref. Data 11, Suppl. 2, 1982), ωB97M-V in SMD hydrates a lone HF 14 kJ/mol (43%) too weakly, and a water 4 kJ/mol (16%) too strongly, which by itself makes the side with HF too high."}], "members": [{"member": "water", "ωB97M-V": -10.5, "PBE0-D3(BJ)": -10.7, "r²SCAN-D4": -11.2, "LC-ωPBE-D3(BJ)": -8.7, "CCSD(T)": -9.9, "ωB97M-V in C-PCM": -5.4}, {"member": "HF", "ωB97M-V": -5.7, "PBE0-D3(BJ)": -4.8, "r²SCAN-D4": -9.0, "LC-ωPBE-D3(BJ)": -3.4, "CCSD(T)": -2.5, "ωB97M-V in C-PCM": 2.8}, {"member": "H₃PO₄", "ωB97M-V": 16.5, "PBE0-D3(BJ)": 16.4, "r²SCAN-D4": 16.6, "LC-ωPBE-D3(BJ)": 17.0, "CCSD(T)": 17.2, "ωB97M-V in C-PCM": 21.7}, {"member": "HCl", "ωB97M-V": -20.1, "PBE0-D3(BJ)": -23.8, "r²SCAN-D4": -20.8, "LC-ωPBE-D3(BJ)": -16.8, "CCSD(T)": -17.4, "ωB97M-V in C-PCM": -14.0}, {"member": "H₂O₂, keeping its O–O bond", "ωB97M-V": 25.6, "PBE0-D3(BJ)": 26.1, "r²SCAN-D4": 21.3, "LC-ωPBE-D3(BJ)": 30.2, "CCSD(T)": 25.0, "ωB97M-V in C-PCM": 29.0}], "agreement": {"margin": 4.0, "all methods": {"on_each_member's_sign": {"agree": 4, "disagree": 0, "too_close_to_tell": 1}, "on_each_pair's_order": {"agree": 9, "disagree": 0, "too_close_to_tell": 1}}, "PBE0-D3(BJ) against ωB97M-V": {"on_each_member's_sign": {"agree": 5, "disagree": 0}, "on_each_pair's_order": {"agree": 10, "disagree": 0}, "mean_difference": -0.52, "mean_absolute_difference_as_percent_of_the_mean_size": 6.9, "mean_absolute_difference_in_changes_between_members_as_percent_of_their_mean_size": 8.4}, "r²SCAN-D4 against ωB97M-V": {"on_each_member's_sign": {"agree": 5, "disagree": 0}, "on_each_pair's_order": {"agree": 9, "disagree": 0, "too_close_to_tell": 1}, "mean_difference": -1.78, "mean_absolute_difference_as_percent_of_the_mean_size": 11.6, "mean_absolute_difference_in_changes_between_members_as_percent_of_their_mean_size": 9.6}, "LC-ωPBE-D3(BJ) against ωB97M-V": {"on_each_member's_sign": {"agree": 4, "disagree": 0, "too_close_to_tell": 1}, "on_each_pair's_order": {"agree": 10, "disagree": 0}, "mean_difference": 2.5, "mean_absolute_difference_as_percent_of_the_mean_size": 15.9, "mean_absolute_difference_in_changes_between_members_as_percent_of_their_mean_size": 8.2}, "CCSD(T) against ωB97M-V": {"on_each_member's_sign": {"agree": 4, "disagree": 0, "too_close_to_tell": 1}, "on_each_pair's_order": {"agree": 10, "disagree": 0}, "mean_difference": 1.32, "mean_absolute_difference_as_percent_of_the_mean_size": 9.9, "mean_absolute_difference_in_changes_between_members_as_percent_of_their_mean_size": 8.2}, "ωB97M-V in C-PCM against ωB97M-V": {"on_each_member's_sign": {"agree": 4, "disagree": 0, "too_close_to_tell": 1}, "on_each_pair's_order": {"agree": 10, "disagree": 0}, "mean_difference": 5.66, "mean_absolute_difference_as_percent_of_the_mean_size": 36.1, "mean_absolute_difference_in_changes_between_members_as_percent_of_their_mean_size": 9.5}}}]}